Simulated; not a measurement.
{"formula": "NaBS2O8", "space_group": "P2/c", "property": "point defect", "of": {"defect": "interstitial Na"}, "method": {"name": "HSE06 supercell at one k-point, with the atoms held where r²SCAN left them after a search in PBEsol, and corrected for its size", "program": "VASP 6.6.1, with our DFT code for the band gap and the permittivities, and pydefect 0.10.1 for the correction"}, "notes": ["Charges from +1 to −1 were calculated, in a supercell of 96 atoms whose images lie 11.0 Å apart. There, at one mean-value k-point, away from Γ, VASP relaxed seven defect structures with PBEsol, and then, with r²SCAN, the best at each charge that the defect held. A relaxation stops, often at its first step in the second functional, once it is predicted to gain under 4 meV more in the first or 8 meV in the second, and that gain is counted. One that runs out of steps may have up to 50 meV left. The size correction (after Kumagai and Oba) uses a static permittivity of 3.4 to 5.9 by axis.", "Only its likeliest places were calculated, so a lower one may have been missed. Only the nearest neighbours are listed, so longer bonds may be left out.", "The remaining notes are on the crystal's structure and ground state.", "The gap in r²SCAN is typically 20 to 30% too narrow, by our tests."], "caution": "Some of these results are doubtful; see the notes after them.", "values": {"host_band_gap_eV": 8.24, "stable_charges": [1], "further_charges_may_be_stable": true, "transition_levels": []}, "structure": {"cell": {"a": 5.513, "b": 7.535, "c": 7.77, "beta": 108.78}, "sites": [["Na", "2e", 0, 0.066, 0.25], ["B", "2f", 0.5, 0.5457, 0.25], ["S", "4g", 0.3685, 0.2746, 0.0051], ["O", "4g", 0.1628, 0.1535, 0.9927], ["O", "4g", 0.3224, 0.4422, 0.1038], ["O", "4g", 0.3257, 0.3406, 0.8111], ["O", "4g", 0.3747, 0.2121, 0.4131]], "relaxed_in": "r²SCAN", "starting_structure": "a calculated one from the Materials Project"}, "ground_state": {"method": "r²SCAN", "program": "our DFT code", "energy_above_hull_meV_per_atom": 0, "magnetic_order": "none"}, "notes_on_the_results": {"notes": ["VASP then ran HSE06 on three of the defect's structures and on the perfect cell, with the atoms held. Those are the states that were stable in r²SCAN or might become so, and the hybrid hasn't tested any other charge. The valence-band top is the perfect cell's highest level, moved by r²SCAN's step from its k-point to the true top, and the gap of 8.2 eV is HSE06's by our DFT code.", "The study in r²SCAN has these doubts. A charge more negative than 0 would be unusual for this defect, and isn't counted. Whether a charge more negative than +1 is stable isn't known, since that turns on an energy that this method can't give. The hybrid ran only on its structures, so a level beside a charge of −1 isn't settled here either.", "As the Fermi level rises through the gap, the defect's charge seems to go from +1 to −1. (+1/−1) isn't settled, and came out 5.51 eV above the valence-band top and 2.73 eV below the conduction-band bottom. It takes more than one electron at once (negative U), and there the charge 0 lies 1.10 eV higher.", "Counting from the valence-band top, the study from r²SCAN's energies, in the same gap, has (+1/−1) at 5.32 eV. Not all of that study's levels are settled.", "At a charge of +1, it has 7 O at 2.39 to 2.75 Å. At a charge of −1, it has 6 O at 2.19 to 2.47 Å, and 2 O atoms have moved 1.3 Å off their sites.", "At a charge of −1 the defect has more electrons than its kind usually holds. The extra electrons may be trapped on the host's atoms beside it, and no run shows whether they would be lower if trapped far away.", "HSE06 often makes so wide a gap too narrow, by a few tenths of an eV or, in the widest, by over 2 eV, so levels may lie further from one edge or both than is given, and one just inside the true gap may be missed."], "on_the_method": {"known_error": "This sort of defect wasn't checked systematically, but donors' levels deeper than 0.1 eV were 0.3 eV from measured ones on average, and anion vacancies' 0.5 eV."}}, "run_times": {"this_property": ["Our DFT code, r²SCAN single point (24 atoms, 36 k-points): 21 s on 4 vCPUs (Intel Xeon).", "Our DFT code, HSE06 single point (24 atoms, 20 k-points): 26 s on 16 vCPUs (AMD EPYC).", "Our DFT code, r²SCAN single point with band energies (24 atoms, 72 k-points, bands at 4 k-points): 4 s on 16 vCPUs (AMD EPYC).", "Our DFT code, r²SCAN DFPT Γ-point phonons, permittivity and Born charges with their ground state (24 atoms, 36 k-points, further k-points of its own for the field's response): 44 s on 16 vCPUs (AMD EPYC).", "pydefect, finite-size charge corrections, 9 runs: 2 to 4 s each on 4 vCPUs, summing to 25 s.", "Its runs, timed or not, include those on the perfect crystal, and the semilocal search for the defect's structures."]}}